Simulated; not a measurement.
{"property": "binding energies and charge levels of a defect pair", "host": "wurtzite GaN", "formula": "GaN", "space_group": "P6_3mc", "defect": "C on a site of Ga next to P on a site of N", "symbol": "C_Ga–P_N", "method": "The defects' values and the gaps are calculated by DFT, and not measured. The main ones are the hybrid HSE06's, with r²SCAN's beside them where those were obtained. The program is the DFT code, a plane-wave PAW code, at 420 eV, with one mean-value k-point in each supercell. In every functional the cell is held at r²SCAN's lattice, and the host's sites and the distances between them are r²SCAN's. At each charge r²SCAN relaxed many starts in the small cell (sites, bonds made or broken, spins and random moves), and the best of those in the main cell. HSE06 then relaxed the best few at the charges that might be stable, with further starts where a carrier might settle on one atom. Charged cells have Kumagai and Oba's correction (Phys. Rev. B 89, 195205), by our own code, with the static permittivity. Band edges are the perfect crystal's in the same functional, a hybrid's from a coarse mesh plus r²SCAN's change to a fine one, and they aren't shifted to the measured gap. As a check of the size, r²SCAN's lowest structures were relaxed again in the large cell. There is no spin–orbit coupling, dispersion term or vibrational energy. Each run's spin is collinear and fixed. Open shells with no net spin were tried only on dangling bonds in a covalent crystal, or where some moments had turned over by themselves. Holes on separate anions were mostly tried only with parallel spins, so their net spin is undecided.", "known_error": "Against 60 measured levels of pairs, most of them in Si and none a deep one in an oxide, this method's HSE06 missed by 0.09 eV on average and by at most 0.42, so close levels or spins may be in the wrong order, and 14 of the 60 came out metastable or at or beyond a band's edge. Against 18 measured binding energies HSE06 missed by 0.21 eV on average and by at most 0.74, nearly always binding too strongly. Other functionals' values weren't checked against measurements. Levels in wide-gap oxides and nitrides are probably less sure, since they move with the share of exact exchange. The large cell moved about 95% of r²SCAN's levels and bindings by 0.09 eV or less, though it tends to move a layered host's further. Searching 61 defects again, with three times the random moves, found a lower state in HSE06 for 5 of them, by 0.2 to 0.5 eV, and at 7 of 183 stable charges.", "definitions": "The two parts are nearest neighbours of their kinds of site, and an interstitial lies beside its partner or on an atom beside it. A binding energy is the separate parts' energy less the pair's, so it's positive where they attract. At a fixed charge the parts share it in the cheapest way that their counted states allow, which may leave a hole (h⁺) or an electron (e⁻) to the crystal. At a given Fermi level each has its own stable charge, and electrons come and go at that level. A neutral defect is the lowest of its neutral state and its charged ones with their carriers given to the crystal, at the band's edge or self-trapped. Each charge has the lowest sites, shape and spin that were found for it, so a level may join states on unlike sites. Levels are thermodynamic. Stable charges, structures and unlabelled values are HSE06's. A level at or just beyond an edge is of a localised state, and may lie inside the real gap, above all where HSE06's is too narrow. Another functional's values are for the same charges, from its own valence band, and may lie outside its own gap. They're left out where no such state was obtained in it, or its lowest isn't counted. A state isn't counted if a carrier has over 30% of its weight spread on the far half of the atoms, so shallow, hydrogen-like levels are missing, and such a donor or acceptor shows as charged across the gap. Nor is one in which the host breaks down at an extreme charge, by joining its anions with more holes than the parts bring or by further atoms leaving their sites, though most that have a milder charge's shape do count, as do most pairs with v_O at +2. Such states weren't searched in full. A state's energy is its cell's less the perfect cell's, with its electrons exchanged at the valence band's top and no reservoir for its atoms. Its nearest atoms are in Å from its middle. An atom's moment is the spin in its share of the cell, which can be a neighbour's dangling bond's. A small v is a vacancy.", "notes_with_values_in_HSE06_unless_they_name_another_method": ["Some of these results are doubtful; see the notes after them."], "band_gap_eV": {"HSE06": 3.2, "r2SCAN": 2.35}, "binding_energies": {"at_fixed_charge": [{"reaction": "C_Ga(+2) + P_N(+1) + 2 h⁺ → C_Ga–P_N(+5)", "binding_eV": {"HSE06": 2.81}}, {"reaction": "C_Ga(+1) + P_N(0) → C_Ga–P_N(+1)", "binding_eV": {"HSE06": 1.63, "r2SCAN": 1.59, "r2SCAN_in_the_large_cell": 1.56}}], "by_fermi_level_in_HSE06": [{"fermi_level": "the valence band's top", "reaction": "C_Ga(+2) + P_N(+1) → C_Ga–P_N(+5) + 2 e⁻", "binding_eV": {"HSE06": 2.81}}, {"fermi_level": "mid-gap", "reaction": "C_Ga(+1) + P_N(0) → C_Ga–P_N(+1)", "binding_eV": {"HSE06": 1.63}}, {"fermi_level": "the conduction band's bottom", "reaction": "C_Ga(+1) + P_N(0) → C_Ga–P_N(+1)", "binding_eV": {"HSE06": 1.63}}], "between_neutral_defects_in_HSE06": {"binding_eV": {"HSE06": 1.63}, "with_their_carriers_in_the_crystal": ["C_Ga–P_N(+1)", "C_Ga(+1)"]}, "further_apart_in_r2SCAN": {"charge": 1, "about": "Some pairings beyond nearest neighbours, on the nearest pair's kinds of site, each relaxed once at its spin, with no search. A negative energy means that it's bound more strongly.", "pairings": [{"sites_apart_Å": 3.23, "energy_above_the_nearest_pair_eV": {"r2SCAN": 2.24}}, {"sites_apart_Å": 3.73, "energy_above_the_nearest_pair_eV": {"r2SCAN": 1.83}}, {"sites_apart_Å": 3.74, "energy_above_the_nearest_pair_eV": {"r2SCAN": 1.69}}, {"sites_apart_Å": 4.54, "energy_above_the_nearest_pair_eV": {"r2SCAN": 1.41}}, {"sites_apart_Å": 4.54, "energy_above_the_nearest_pair_eV": {"r2SCAN": 1.42}}]}}, "stable_charges_in_HSE06": [5, 1], "charge_transition_levels": [{"transition": "(+5/+1)", "above_valence_band_eV": {"HSE06": 0.38, "r2SCAN": -0.21, "r2SCAN_in_the_large_cell": -0.19}, "below_conduction_band_in_HSE06_eV": 2.82}], "levels_of_metastable_charges_between": [{"transition": "(+5/+4)", "above_valence_band_eV": {"HSE06": 0.78, "r2SCAN": 0.18}, "below_conduction_band_in_HSE06_eV": 2.42}, {"transition": "(+4/+3)", "above_valence_band_eV": {"HSE06": 0.07, "r2SCAN": -0.54}, "below_conduction_band_in_HSE06_eV": 3.12}, {"transition": "(+3/+2)", "above_valence_band_eV": {"HSE06": 0.73, "r2SCAN": -0.04}, "below_conduction_band_in_HSE06_eV": 2.47}], "levels_at_or_just_beyond_an_edge_in_HSE06": [{"transition": "(+1/0)", "above_valence_band_eV": {"HSE06": 3.26, "r2SCAN": 2.53, "r2SCAN_in_the_large_cell": 2.52}, "below_conduction_band_in_HSE06_eV": -0.06}], "parts_alone": {"C_Ga": {"stable_charges_in_HSE06": [2, 1], "charge_transition_levels": [{"transition": "(+2/+1)", "above_valence_band_eV": {"HSE06": 0.16, "r2SCAN": -0.27, "r2SCAN_in_the_large_cell": -0.27}, "below_conduction_band_in_HSE06_eV": 3.04}]}, "P_N": {"stable_charges_in_HSE06": [1, 0], "charge_transition_levels": [{"transition": "(+1/0)", "above_valence_band_eV": {"HSE06": 0.16, "r2SCAN": -0.08, "r2SCAN_in_the_large_cell": -0.07}, "below_conduction_band_in_HSE06_eV": 3.04}]}}, "states": [{"method": "HSE06", "charge": 5, "stable_for_fermi_levels_eV": [0.0, 0.38], "net_spin_μB": 0, "structure": "One C lies 0.74 Å from a 4-fold site of Ga, with 2 N at 1.32 to 1.37 Å and 1 P at 1.80 Å. One P lies between the sites, with 2 N at 1.68 to 1.71 Å, 1 C at 1.80 Å and 2 Ga at 2.62 to 2.71 Å. A 4-fold site of N is empty, 2.36 Å from the C and 1.55 Å from the P. Those two atoms are 1.80 Å apart. Of the host's other atoms, these have drawn apart: N–Ga from 1.95 to 2.57 Å and Ga–N from 1.95 to 3.28 Å.", "energy_eV": {"HSE06": 3162.175}, "of_which_Kumagai_Oba_correction_eV": 3.675, "nearest_atoms": ["C -0.47 1.00 0.69", "P -0.53 -0.41 -0.43", "N -0.44 0.70 1.97", "N -0.56 2.19 0.04", "N -2.17 -0.77 -0.30", "N -0.49 0.20 -2.02", "Ga 0.89 -2.57 0.38", "Ga 2.93 0.54 0.51", "Ga 1.08 -0.65 -2.73", "Ga -2.34 -0.71 -2.30", "Ga -0.58 2.36 3.02"]}, {"method": "HSE06", "charge": 4, "stable_for_fermi_levels_eV": null, "net_spin_μB": 1, "structure": "One C lies 0.71 Å from a 4-fold site of Ga, with 2 N at 1.42 Å and 1 P at 1.74 Å. One P lies between the sites, with 2 N at 1.69 to 1.72 Å, 1 C at 1.74 Å and 2 Ga at 2.63 to 2.65 Å. A 4-fold site of N is empty, 2.25 Å from the C and 1.56 Å from the P. Those two atoms are 1.74 Å apart. Of the host's other atoms, these have drawn apart: Ga–N from 1.95 to 3.31 Å. Its largest moments, in μB, are 0.45 on C.", "energy_eV": {"HSE06": 3162.956}, "of_which_Kumagai_Oba_correction_eV": 2.397}, {"method": "HSE06", "charge": 3, "stable_for_fermi_levels_eV": null, "net_spin_μB": 0, "structure": "One C lies 0.72 Å from a 4-fold site of Ga, with 2 N at 1.36 Å and 1 P at 1.79 Å. One P lies between the sites, with 1 N at 1.76 Å, 1 C at 1.79 Å and 3 Ga at 2.42 to 2.65 Å. A 4-fold site of N is empty, 2.35 Å from the C and 1.23 Å from the P. Those two atoms are 1.79 Å apart.", "energy_eV": {"HSE06": 3163.029}, "of_which_Kumagai_Oba_correction_eV": 1.377}, {"method": "HSE06", "charge": 2, "stable_for_fermi_levels_eV": null, "net_spin_μB": 1, "structure": "One P lies 0.36 Å from a 4-fold site of N, with 1 C at 1.81 Å, 3 Ga at 2.30 to 2.33 Å and 2 N at 2.70 Å. One C lies 0.62 Å from a 4-fold site of Ga, with 2 N at 1.37 to 1.38 Å and 1 P at 1.81 Å. Those two atoms are 1.81 Å apart. Its largest moments, in μB, are 0.82 on N.", "energy_eV": {"HSE06": 3163.755}, "of_which_Kumagai_Oba_correction_eV": 0.605}, {"method": "HSE06", "charge": 1, "stable_for_fermi_levels_eV": [0.38, 3.2], "net_spin_μB": 0, "structure": "One P lies 0.31 Å from a 4-fold site of N, with 1 C at 1.86 Å, 3 Ga at 2.27 Å and 3 N at 2.72 to 2.74 Å. One C lies on a 4-fold site of Ga, with 3 N at 1.54 to 1.57 Å and 1 P at 1.86 Å. Those two atoms are 1.86 Å apart.", "energy_eV": {"HSE06": 3163.678}, "of_which_Kumagai_Oba_correction_eV": 0.147, "nearest_atoms": ["P 0.00 0.88 -0.32", "C 0.00 -0.88 0.32", "N -1.29 -1.52 -0.24", "N 1.29 -1.52 -0.24", "N 0.00 -0.76 1.88", "Ga -1.76 2.15 0.33", "Ga 1.76 2.16 0.33", "Ga 0.00 1.15 -2.57"], "next_state_found": {"method": "HSE06", "higher_by_eV": {"HSE06": 0.09}, "net_spin_μB": 0, "structure": "One C lies on a 4-fold site of Ga, with 3 N at 1.54 to 1.55 Å and 1 P at 1.88 Å. One P lies 0.30 Å from a 4-fold site of N, with 1 C at 1.88 Å, 3 Ga at 2.26 Å and 3 N at 2.74 Å. Those two atoms are 1.88 Å apart."}}, {"method": "HSE06", "charge": 0, "stable_for_fermi_levels_eV": null, "net_spin_μB": 1, "structure": "One C lies 0.58 Å from a 4-fold site of Ga, with 2 N at 1.46 Å and 1 P at 1.77 Å. One P lies 0.35 Å from a 4-fold site of N, with 1 C at 1.77 Å, 3 Ga at 2.26 to 2.28 Å and 2 N at 2.73 Å. Those two atoms are 1.77 Å apart. Its largest moments, in μB, are 0.60 on C.", "energy_eV": {"HSE06": 3166.934}, "of_which_Kumagai_Oba_correction_eV": 0}, {"method": "HSE06", "charge": -1, "stable_for_fermi_levels_eV": null, "net_spin_μB": 0, "structure": "One P lies 0.37 Å from a 4-fold site of N, with 1 C at 1.77 Å, 3 Ga at 2.24 to 2.28 Å and 2 N at 2.77 to 2.78 Å. One C lies 0.93 Å from a 4-fold site of Ga, with 2 N at 1.54 Å, 1 P at 1.77 Å and 2 Ga at 2.37 to 2.38 Å. Those two atoms are 1.77 Å apart.", "energy_eV": {"HSE06": 3170.475}, "of_which_Kumagai_Oba_correction_eV": 0.182}], "search": {"charges_tried": [-1, 0, 1, 2, 3, 4, 5, 6, 7], "r2SCAN_relaxations_in_the_small_cell": 586, "r2SCAN_relaxations_in_the_main_cell": 64, "HSE06_relaxations": 24}, "host_crystal": {"lattice": "relaxed in r²SCAN", "primitive_cell_Å": ["3.1830 0.0000 0.0000", "-1.5915 2.7566 0.0000", "0.0000 0.0000 5.1833"], "atoms_Å": ["Ga 0.0000 1.8377 0.0001", "Ga 1.5915 0.9189 2.5917", "N 0.0000 1.8377 1.9530", "N 1.5915 0.9189 4.5447"], "static_permittivity_in_r2SCAN_xx_yy_zz": [9.6, 9.6, 10.6], "supercells": {"small": {"atoms": 72, "nearest_image_Å": 9.9}, "main": {"atoms": 156, "nearest_image_Å": 12.6, "matrix": [[3, -1, 1], [-2, -3, 2], [1, -2, -2]], "k_point": [0.23, 0.27, 0.25]}, "large": {"atoms": 312, "nearest_image_Å": 16.4}}}, "notes_on_the_results": {"notes_with_values_in_HSE06_unless_they_name_another_method": ["C_Ga–P_N(+5) has a charge correction of 3.7 eV, so its energy is less sure.", "C_Ga–P_N(+5) fits a point charge poorly, so its correction may be off by 0.3 eV, by a rough estimate.", "C_Ga–P_N(+1) is metastable: in r²SCAN the same atoms are 3.50 eV lower as another defect, which isn't counted and wasn't itself searched. There: One P lies on a 4-fold site of Ga, with 3 N at 1.72 Å and 1 C at 1.74 Å. One C lies on a 4-fold site of N, with 1 P at 1.74 Å and 3 Ga at 2.00 Å. Those two atoms are 1.74 Å apart.", "In r²SCAN, at some Fermi levels, the atoms of C_Ga–P_N are lower as another defect of charge +1, which isn't counted. There: One P lies on a 4-fold site of Ga, with 3 N at 1.72 Å and 1 C at 1.74 Å. One C lies on a 4-fold site of N, with 1 P at 1.74 Å and 3 Ga at 2.00 Å. Those two atoms are 1.74 Å apart."]}, "run_times": ["search of many r²SCAN relaxations, four at a time, in the small cell, 12 runs (72 atoms): 706 to 2,307 s each on 16 vCPUs (AMD EPYC, Intel Xeon).", "r²SCAN relaxation, in the main cell, 70 runs: 49 to 254 s each on 8 vCPUs (AMD EPYC, Intel Xeon).", "HSE06 band edges, in the primitive cell (4 atoms): 11 s on 32 vCPUs (AMD EPYC).", "r²SCAN band edges, in the primitive cell, 2 runs (4 atoms): 6 to 9 s each on 32 vCPUs (AMD EPYC).", "HSE06 relaxation, in the main cell, 25 runs: 6 to 18 s each on one H100.", "r²SCAN relaxation, in the large cell: 58 s on 32 vCPUs (AMD EPYC).", "r²SCAN relaxation, in the large cell, 3 runs: 6 to 9 s each on one H100."]}